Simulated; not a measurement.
{"subject": "Segregation of Ta in place of Cu to the (112)[1-10] symmetric tilt boundary of CuAl2 (θ phase)", "series": ["Guests in place of Cu at the (112)[1-10] symmetric tilt boundary of CuAl2 (θ phase), in which the guest changes", "Ta in place of Cu at the grain boundaries of CuAl2 (θ phase), in which the boundary changes"], "method": "Plane-wave PAW r²SCAN, at a cutoff of 450 eV, with no spin–orbit coupling, zero-point energy or entropy. The periodic cell has 138 sites and one guest for every 0.83 nm² of the boundary, 9.8 Å from its images. Its size is fixed, and its second boundary, whose atoms are held, is 12.1 Å away. The learned potential PET-MAD proposed forms at the boundary from 61 starts. r²SCAN relaxed 7 of those forms, mostly the likeliest to be lowest. The perfect crystal, in a cell of 96 sites, was searched likewise. Throughout, the perfect crystal included, the guest replaces one Cu atom. It may prefer another sort of site, which isn't compared here. A guest beside a vacancy wasn't tried, and a large one may lie lower there. Relaxations ran to 0.015 eV/Å, looser than the program's default, on 6 k-points with a Gaussian smearing of 0.25 eV. Each energy is a single point on 31 k-points, at a smearing of 0.15 eV, with a search for lower electronic states, extrapolated to no smearing. In those the program solves a few k-points and interpolates to the rest, which isn't its default, and the search's trials take a coarser mesh. The other cells' meshes are about as dense. The other methods are such single points on r²SCAN's lowest structures, scaled to their own volume of CuAl2: PBEsol (360 eV, lengths × 1.0011) and RPBE (360 eV, lengths × 1.0199). Neighbours are an element's atoms up to 1.25 times as far as its nearest. A Bader charge is left out where the program warned that the basins are ill-defined. A segregation energy is a form's energy less that of the guest's lowest form in the perfect crystal, so a negative one means that the boundary binds it. Whether the guest would dissolve or precipitate isn't tested.", "known_errors": "In our tests on 6 cases in conducting compounds, twice the area moved the lowest segregation energy by 0.03 eV on average (3% of the mean size, and at most 0.05 eV), and the change in the work of separation by 0.02 eV on average (2% of the mean size, and at most 0.03 eV). Harder searches on other potentials found a form over 0.05 eV lower, in the bulk or at the boundary, in 1 of 20 random cases, and on the faces in 1 of 20. The wider cells were of NiAl, RuAl and TiN, the searches were in those, ZrN and TaN, and neither had a silicide or an antisite.", "lab_check": "Too few measurements could be compared to pass or fail our segregation energies in conducting compounds. Against the only one, a loosely measured free energy in NiAl, r²SCAN bound the guest too strongly, by 438% of the measured size.", "clean_boundary": {"method": "r²SCAN", "crystal": "θ phase", "disorientation_deg": 59.03, "energy_J_m2": 0.232, "excess_volume_A": 0.06, "work_of_separation_J_m2": 2.27, "roomiest_hole_radius_A": 2.33, "roomiest_hole_radius_in_the_bulk_A": 1.85, "repeat_in_coincidence_cells": 2, "found_by": "A search of 14,672 trials on interatomic potentials, ranked by the learned PET-MAD, varied the grains' slide, the boundary's number of atoms and its repeat, at the crystal's composition. r²SCAN relaxed the lowest candidates, and this is the lowest of those that ended soundly, or the simplest that ties with it."}, "in_the_perfect_crystal": [{"form": "in place of Cu", "r²SCAN": {"site_without_the_guest": {"neighbours": "2 Cu at a mean 2.40 Å and 8 Al at a mean 2.56 Å", "Voronoi_volume_A3": 12.1}, "guest_to_neighbours_A": {"Cu": [2.46, 2.46], "Al": [2.67, 2.67, 2.67, 2.67, 2.67, 2.67, 2.67, 2.68]}, "guest_Voronoi_volume_A3": 13.7, "largest_move_of_the_host_A": 0.13, "guest_Bader_charge_e": -1.42}}], "at_the_boundary": [{"form": "in place of Cu, on the plane", "such_places_per_nm2": 1.21, "r²SCAN": {"site_without_the_guest": {"neighbours": "7 Al at a mean 2.59 Å and 2 Cu at a mean 2.60 Å", "Voronoi_volume_A3": 13.8}, "guest_off_that_site_A": 0.43, "guest_to_neighbours_A": {"Al": [2.61, 2.71, 2.73, 2.76, 2.76, 2.81, 2.81, 2.86, 2.9, 3.22], "Cu": [2.61, 2.95, 3.0]}, "guest_Voronoi_volume_A3": 15.3, "largest_move_of_the_host_A": 0.42, "segregation_energy_eV": -1.58}}, {"form": "in place of Cu, on the plane (the roomiest site)", "such_places_per_nm2": 1.21, "r²SCAN": {"site_without_the_guest": {"neighbours": "9 Al at a mean 2.68 Å and 2 Cu at a mean 2.70 Å", "Voronoi_volume_A3": 13.9}, "guest_to_neighbours_A": {"Al": [2.59, 2.7, 2.73, 2.74, 2.8, 2.82, 2.83, 2.83, 2.85, 3.14], "Cu": [2.6, 2.84]}, "guest_Voronoi_volume_A3": 15.3, "largest_move_of_the_host_A": 0.31, "segregation_energy_eV": -1.33}}, {"form": "in place of Cu, 0.2 Å from the plane", "such_places_per_nm2": 1.21, "r²SCAN": {"site_without_the_guest": {"neighbours": "7 Al at a mean 2.52 Å and 3 Cu at a mean 2.75 Å", "Voronoi_volume_A3": 13.1}, "guest_off_that_site_A": 0.36, "guest_to_neighbours_A": {"Al": [2.53, 2.69, 2.7, 2.73, 2.76, 2.76, 2.85, 2.99, 3.02, 3.1], "Cu": [2.66, 2.71, 3.1]}, "guest_Voronoi_volume_A3": 15.1, "largest_move_of_the_host_A": 0.78, "segregation_energy_eV": -1.05}}, {"form": "in place of Cu, 1.5 Å from the plane", "such_places_per_nm2": 1.21, "r²SCAN": {"site_without_the_guest": {"neighbours": "8 Al at a mean 2.59 Å and 2 Cu at a mean 2.62 Å", "Voronoi_volume_A3": 13.1}, "guest_to_neighbours_A": {"Al": [2.58, 2.62, 2.62, 2.74, 2.77, 2.77, 2.79, 2.81, 2.91], "Cu": [2.69, 2.82, 3.12]}, "guest_Voronoi_volume_A3": 14.9, "largest_move_of_the_host_A": 0.83, "segregation_energy_eV": -0.78}}, {"form": "in place of Cu, 1.9 Å from the plane", "such_places_per_nm2": 1.21, "r²SCAN": {"site_without_the_guest": {"neighbours": "8 Al at a mean 2.58 Å and 2 Cu at a mean 2.70 Å", "Voronoi_volume_A3": 13.3}, "guest_off_that_site_A": 0.45, "guest_to_neighbours_A": {"Al": [2.64, 2.64, 2.65, 2.72, 2.72, 2.74, 2.83, 2.84, 2.9], "Cu": [2.71, 3.16]}, "guest_Voronoi_volume_A3": 15.7, "largest_move_of_the_host_A": 0.58, "guest_Bader_charge_e": -1.5, "segregation_energy_eV": -0.73}}, {"form": "in place of Cu, 1.6 Å from the plane", "such_places_per_nm2": 1.21, "r²SCAN": {"site_without_the_guest": {"neighbours": "8 Al at a mean 2.58 Å and 3 Cu at a mean 2.65 Å", "Voronoi_volume_A3": 12.5}, "guest_to_neighbours_A": {"Al": [2.59, 2.61, 2.69, 2.7, 2.7, 2.75, 2.76, 2.79, 3.02], "Cu": [2.6, 2.75, 2.91, 3.12]}, "guest_Voronoi_volume_A3": 14.2, "largest_move_of_the_host_A": 0.97, "guest_Bader_charge_e": -1.07, "segregation_energy_eV": -0.71}}, {"form": "off its site, 0.2 Å from the plane, with one Cu site (the tightest) left empty 3.0 Å away", "such_places_per_nm2": 1.21, "r²SCAN": {"site_without_the_guest": {"neighbours": "8 Al at a mean 2.55 Å and 2 Cu at a mean 2.48 Å", "Voronoi_volume_A3": 12.3}, "guest_off_that_site_A": 3.01, "guest_to_neighbours_A": {"Al": [2.57, 2.59, 2.61, 2.63, 2.72, 2.73, 2.74, 2.87, 2.89], "Cu": [2.68, 2.82, 3.02]}, "guest_Voronoi_volume_A3": 14.5, "largest_move_of_the_host_A": 1.0, "segregation_energy_eV": -0.3}}], "lowest_form": {"segregation_energy_eV": {"r²SCAN": -1.58, "PBEsol": -1.36, "RPBE": -1.22}, "agreement": "The methods agree on the sign. In r²SCAN, PBEsol and RPBE the boundary binds the guest. They span 0.36 eV, or 23% of the largest."}, "cohesion": {"method": "The cell is parted at the weakest cut that was found for the clean boundary (others may be as weak) by 13 Å of vacuum, with a dipole correction, and relaxed. The change in the work of separation is the guest's energy on the faces less that in its lowest form at the boundary (Rice and Wang's measure), so a positive one strengthens it and a negative one embrittles it. This is ideal brittle parting, with no plasticity, and it matters only as far as the guest gathers there. r²SCAN relaxed 4 of the potential's forms on the faces.", "lab_check": "Too few measurements could be compared to pass or fail our changes to cohesion in conducting compounds. r²SCAN had the right sign for 0 of 2 guests that mechanical tests find to strengthen NiAl's boundaries, or for 2 of 2 with the guest left where the cut finds it. No other compound was checked.", "doubts": ["Some of these results are doubtful; see the notes after them."], "with_the_guest_in_its_lowest_form_on_or_just_under_either_face": {"form": "1.7 Å beneath the outermost plane of a face that ends in Al, with one Cu site left empty 1.6 Å away", "r²SCAN": {"site_without_the_guest": {"neighbours": "5 Al at a mean 2.45 Å and 2 Cu at a mean 2.58 Å"}, "guest_off_that_site_A": 1.55, "guest_to_neighbours_A": {"Al": [2.59, 2.6, 2.66, 2.76, 2.8, 2.96, 2.98], "Cu": [2.97, 2.99, 3.12, 3.13, 3.19, 3.21]}, "guest_Voronoi_volume_A3": 17.7, "largest_move_of_the_host_A": 1.18, "change_in_work_function_eV": -0.2, "segregation_energy_eV": -1.44}, "change_in_work_of_separation_eV_per_guest": {"r²SCAN": 0.14, "PBEsol": 0.12, "RPBE": 0.34}, "at_this_coverage": {"r²SCAN": {"J_m2": 0.03, "percent_of_the_clean_work": 1.2}}, "agreement": "The methods agree on the sign. In r²SCAN, PBEsol and RPBE it raises the work of separation of the boundary. They span 0.22 eV, or 65% of the largest."}, "with_the_guest_left_where_that_cut_finds_it": {"form": "in place of Cu, 0.4 Å beneath the outermost plane of a face that ends in Al, though open to the vacuum", "r²SCAN": {"site_without_the_guest": {"neighbours": "6 Al at a mean 2.53 Å and 2 Cu at a mean 2.64 Å"}, "guest_off_that_site_A": 0.47, "guest_to_neighbours_A": {"Cu": [2.68, 2.68], "Al": [2.69, 2.69, 2.71, 2.72, 2.74, 2.85]}, "largest_move_of_the_host_A": 2.18, "guest_Bader_charge_e": -0.66, "change_in_work_function_eV": -0.19, "segregation_energy_eV": -0.59}, "change_in_work_of_separation_eV_per_guest": {"r²SCAN": 0.99, "PBEsol": 0.94, "RPBE": 0.97}, "at_this_coverage": {"r²SCAN": {"J_m2": 0.19, "percent_of_the_clean_work": 8.4}}, "agreement": "The methods agree on the sign. In r²SCAN, PBEsol and RPBE it raises the work of this parting, which isn't the easiest. They span 0.05 eV, or 5% of the largest."}, "notes_on_the_results": {"doubts": ["A form that counts on the faces moves three or more of the host's atoms by over 0.6 Å in this narrow cell, so its energy may depend on the coverage. ", "So its faces are metastable, and the value of a guest that disturbs them is unsure by up to about 0.7 eV."]}}, "structure": {"about": "The lowest form at the boundary, relaxed in r²SCAN, in Å, from the guest outwards. The boundary is normal to z.", "cell": [[8.487, 4.875, 0.0], [0.0, 9.75, 0.0], [0.0, 0.0, 24.134]], "atoms": "Ta 0.00 0.00 0.00; Al 1.04 0.85 -2.24; Cu -0.71 -1.74 1.82; Al -0.66 -2.56 -0.59; Al -1.46 0.77 2.18; Al 2.74 -0.24 -0.20; Al 1.56 2.00 1.08; Al -1.76 0.69 -2.08; Al -0.39 2.67 -0.78; Al 1.42 -0.39 2.45; Al -2.74 -0.91 0.34; Cu 1.56 -1.71 -1.82; Cu -2.48 1.68 0.20; Al 1.58 -2.68 0.83; Cu -0.66 3.15 1.65; Cu -2.59 -1.78 -1.94; Al -0.44 -1.77 -3.40; Cu -0.63 -0.54 3.98; Cu 1.71 3.24 -2.00; Cu 3.74 -1.66 1.56; Al 0.19 2.01 3.94; Al 3.82 2.09 -1.04; Cu 1.69 -0.53 -4.12; Cu -2.59 3.09 -1.97; Al -2.80 -1.76 3.17; Al 3.77 -0.40 -2.72; Al -4.24 0.82 1.78; Al -0.45 3.10 -3.49; Al -1.39 -4.06 1.94; Al 0.87 -4.12 -2.21; Cu -2.58 -0.55 -4.06; Al -0.45 0.72 -4.78; Al 0.16 -2.92 3.90; Cu 0.25 4.96 0.12; Al -1.98 -4.24 -2.06; Cu 3.68 3.20 1.56; Al 2.84 1.97 3.78; Al -2.74 3.12 3.13; Cu 3.59 -0.50 3.75; Al 2.48 1.97 -4.19; Al 2.68 4.58 -0.21; Al 1.44 4.53 2.40; Al -2.77 0.79 4.55; Al 1.50 -0.56 5.27; Al 2.83 -2.88 3.76; Al 2.44 -2.91 -4.08; Al -3.38 1.90 -4.08; Cu -0.65 4.36 3.87; Al -4.10 -4.03 1.79; Cu -0.64 0.72 5.99; Al -3.36 -2.96 -4.11; Al -2.67 -5.59 0.24; Cu 1.67 4.37 -4.15; Al -0.48 -4.11 -4.78; Al -1.43 -1.73 6.00; Cu 1.65 0.67 -6.23; Al 0.88 -1.76 -6.18; Al 3.80 4.52 -2.72; Al -1.82 -1.79 -6.17; Al -2.77 -4.12 4.51; Cu -2.59 0.65 -6.15; Al 3.76 -0.60 -5.54; Cu 3.56 4.39 3.78; Al -1.41 3.16 5.96; Cu 3.61 0.70 5.86; Al 1.48 4.33 5.24; Al 0.89 3.11 -6.21; Al 1.50 1.98 6.56; Al -1.83 3.08 -6.17; Cu -0.63 -4.15 5.95; Cu -2.61 -5.43 -4.10; Al 1.50 -2.90 6.55; Al -4.12 -1.74 5.87; Al -0.48 0.55 -7.60; Al -2.75 0.64 7.36; Cu -2.60 -4.23 -6.17; Al 3.79 4.28 -5.53; Al 3.79 6.91 -1.10; Al 3.75 1.93 -6.84; Al 0.17 -0.52 8.03; Cu -0.62 1.95 8.03; Al 2.84 -0.58 7.96; Cu 1.66 5.56 -6.20; Cu -0.61 -2.95 8.04; Al 2.42 -0.60 -8.29; Cu 1.61 1.86 -8.32; Al -0.48 -4.32 -7.59; Cu -2.61 1.82 -8.24; Cu 3.61 5.57 5.88; Al -2.76 -4.23 7.31; Al -3.42 -0.64 -8.22; Cu 1.65 -3.00 -8.26; Cu 3.61 1.91 7.97; Al 0.16 4.36 8.02; Cu -2.62 -3.03 -8.22; Al -0.50 -1.80 -8.98; Al -2.74 -1.71 8.65; Al 2.82 4.28 7.95; Al -0.53 3.11 -8.96; Al -2.74 3.19 8.64; Al 2.42 4.25 -8.29; Al 1.51 1.75 9.34; Al -4.13 -6.61 5.87; Al 1.53 -3.02 9.36; Al -1.32 0.74 10.05; Cu -0.58 -1.67 10.14; Al 0.83 0.49 -10.26; Al 3.78 6.80 -6.84; Al -1.92 0.46 -10.20; Al -3.40 -5.53 -8.23; Al 3.73 1.79 -9.65; Cu -0.58 3.17 10.14; Al -4.14 0.55 9.87; Cu 1.58 -1.85 -10.49; Cu -2.62 -1.88 -10.40; Al -1.25 -4.10 10.12; Cu 3.71 -1.81 10.19; Cu 1.47 3.06 -10.51; Cu 3.61 6.78 7.96; Al 0.97 -4.29 -10.20; Cu -2.62 3.00 -10.40; Al 1.50 -0.70 11.04; Al -2.02 -4.32 -10.22; Cu 3.70 3.03 10.24; Al -4.11 -4.29 9.88; Al 3.67 -0.63 -10.99; Al 1.58 4.29 10.76; Al -2.62 -1.14 11.41; Al -0.60 2.03 -11.81; Al -0.48 -2.59 -11.75; Al 2.40 1.67 11.86; Al 3.77 6.57 -9.66; Al 3.65 4.16 -11.18; Cu -3.37 1.33 12.02; Al 2.60 -3.21 11.89; Cu -0.46 4.47 -11.84; Cu -3.65 -3.45 -12.02; Al -2.72 -5.96 11.41"}, "run_times": ["relaxations with the learned potential PET-MAD, which propose the guest's sites, 3 runs (96 to 138 atoms): 83 to 307 s each on 16 vCPUs (AMD EPYC, Intel Xeon).", "r²SCAN relaxation, 21 runs (96 to 138 atoms): 84 to 1,170 s each on 8 vCPUs (AMD EPYC, Intel Xeon).", "r²SCAN single point, with a search for lower electronic states, in the DFT code (96 atoms): 375 s on 8 vCPUs (AMD EPYC).", "r²SCAN single point, with a search for lower electronic states, in the DFT code, 2 runs (96 to 138 atoms): 22 to 51 s each on one H200.", "PBEsol stresses of the perfect crystal, for its lattice, in the DFT code (6 atoms): 51 s on 16 vCPUs (AMD EPYC).", "PBEsol single point, with a search for lower electronic states, in the DFT code, 2 runs (96 atoms): 158 to 348 s each on 8 vCPUs (AMD EPYC, Intel Xeon).", "RPBE stresses of the perfect crystal, for its lattice, in the DFT code (6 atoms): 49 s on 16 vCPUs (AMD EPYC).", "RPBE single point, with a search for lower electronic states, in the DFT code, 2 runs (96 atoms): 138 to 369 s each on 8 vCPUs (AMD EPYC, Intel Xeon).", "r²SCAN single point, with a search for lower electronic states, in the DFT code, 11 runs (138 atoms): 25 to 85 s each on one H100.", "PBEsol single point, with a search for lower electronic states, in the DFT code, 4 runs (138 atoms): 16 to 33 s each on one H100.", "RPBE single point, with a search for lower electronic states, in the DFT code, 4 runs (138 atoms): 18 to 24 s each on one H100.", "RPBE single point, with a search for lower electronic states, in the DFT code (138 atoms): 16 s on one H200.", "r²SCAN relaxation, 4 runs (138 atoms): 20 to 21 s each on one H100.", "PBEsol single point, with a search for lower electronic states, in the DFT code (138 atoms): 28 s on one H200."]}